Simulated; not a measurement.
{"material": "amorphous SiO₂/largely crystalline HfO₂ with an oxide layer of Tl, at 10.9×10¹⁴ cations/cm²", "family": "thinner and thicker dipole layers between amorphous silica and largely crystalline hafnia", "design": {"dopant": "Tl", "codopant": null, "share": 50, "cations": 12}, "added_cations_1e14_per_cm2": {"Tl": 10.88}, "method": "Learned potentials made this structure. NEP89 quenched the two films, and PET-MAD relaxed them, and then, with every mass set to 25 u, melted the middle of the stack at 5000 K, held it at 3200 K for 4.5 ps, cooled it to 1400 K in 9 ps and then to 100 K, and relaxed it. r²SCAN at 500 eV (PAW, Γ point, dipole correction) then relaxed it for up to 12 steps, towards 0.12 eV/Å. Atoms tagged 0 stayed where the potentials put them, and those tagged 2 moved as one body. The undoped stacks' and crystalline oxides' values were calculated beforehand in the DFT code, with the same PAW files. A threshold shift is the vacuum step of a blank, which is the same stack with a layer of HfO₂, less this stack's. The blank's layer has as many cations as this one. What HSE06 adds to the blank is taken from a blank with eight. No cell was tested for whether bonds still join the silica to the hafnia.", "check_against_measurements": "At this dose the method failed its check. With La, Al and Y, mean shifts from the blank were 0.37 V off, where predicting no shift gives 0.29, though the three came out in the measured order. From the stack with no layer, which wasn't the check's zero, they were 0.20 V off. The measured values were interpolated or scaled from other doses, and the other elements and quantities are unchecked at this one. No measured shift was compared for Tl.", "limits": "There is no silicon channel, gate metal or fixed charge, and the layer was put at the interface by hand. The potentials have no explicit long-range electrostatics. PET-MAD's energies favour large dipoles more than r²SCAN's do, so it probably exaggerates differences between layers. The slab's free faces can set its gap. The melt's height is fixed by an assumed volume for each oxide, which the added thickness mostly repeats.", "note": "This is one small glass. Its step scatters from glass to glass by 0.6 to 1.2 V, depending on the layer, so only the mean of many is a prediction. A state's shares are as the DFT code divides it among the atoms, and another division would give other shares.", "zero_of_the_shifts": "The blank only adds HfO₂ to HfO₂, which should shift nothing, yet its vacuum step lies 0.41 ± 0.05 V from that of the stack with no layer, for an unknown cause. So the zero of these shifts is unsure by about that much, and those from the blank were mostly more negative than the measured ones.", "threshold_shift_of_all_cells_V": {"mean": -1.462, "standard_error": 0.076, "cells": 119, "mean_from_the_stack_with_no_layer": -1.042}, "r2SCAN": {"vacuum_step_hafnia_less_silica_eV": 0.079, "slab_gap_eV": 2.069, "highest_filled_state_shares": {"O": 0.59, "Si": 0.01, "Hf": 0.02, "Tl": 0.39}, "lowest_empty_state_shares": {"O": 0.24, "Si": 0.01, "Hf": 0.03, "Tl": 0.72}, "threshold_shift_V": -1.364, "largest_force_left_eV_per_angstrom": 0.079, "dopants": {"Tl": {"effective_coordination_number": 2.56, "oxygen_bond_angstrom": 2.515, "share_of_its_oxygens_on_Si": 0.52, "share_of_its_oxygens_on_Hf": 0.48}}, "Si_O_Si_bridges": 45, "oxygens_on_one_Si": 6, "O_O_bonds": 0}, "structure_from_the_learned_potentials": {"cell_angstrom": [10.5, 10.5, 31.0], "elements": "O O Si Si Si Si O Si O O O Si O O O O O O O O Si Si Si Si O O O O O O O Si O O O O O O Si O Si O O O Si Si Si Si O O Si Si Si O O O Si O O O O O O Si Si Si O O O O O O Hf O O O Hf O Hf O O Hf Hf O Hf O O O O Hf O Hf Hf O O O O O O O O O O O O O O O O Hf O O Hf Hf O Hf O O O O Hf Hf Hf O Hf Hf Hf Hf O O O O O O Hf O O O O Hf Hf O O Hf Tl Tl Tl Tl O O Tl Tl O Tl Tl O Tl O O Tl Tl Tl", "tags": "010000111110011101010010010000100010011011011011111011111011000100110000112111222221222122211122112221212111111212222112121212211211222112112121111111111111111111", "positions_angstrom": [[1.488, 1.186, 7.211], [3.35, 1.287, 10.172], [5.208, 3.607, 6.555], [2.001, 6.512, 8.776], [0.108, 1.765, 7.905], [2.524, 10.424, 6.985], [9.313, 8.38, 15.556], [8.307, 4.088, 10.725], [4.352, 4.756, 10.232], [4.188, 3.194, 12.507], [8.781, 5.21, 11.788], [10.142, 4.735, 8.205], [2.964, 9.984, 8.504], [0.938, 7.06, 14.672], [5.24, 9.665, 10.182], [8.742, 0.548, 12.966], [0.076, 7.246, 5.411], [3.006, 5.601, 12.219], [6.92, 10.474, 6.423], [6.338, 1.723, 12.545], [5.449, 0.636, 6.757], [6.545, 5.991, 6.696], [6.11, 7.784, 11.986], [3.738, 6.014, 6.42], [5.057, 3.62, 8.171], [6.759, 4.152, 10.299], [7.717, 6.801, 5.941], [5.443, 2.107, 6.078], [2.614, 6.814, 5.587], [1.752, 9.341, 6.053], [2.334, 7.164, 10.22], [5.653, 4.68, 9.234], [9.348, 0.839, 7.396], [1.266, 7.563, 7.78], [5.561, 8.856, 13.07], [9.539, 5.99, 7.385], [3.376, 6.123, 8.005], [5.026, 2.187, 14.788], [9.864, 7.291, 14.539], [9.103, 8.836, 6.526], [4.866, 1.856, 13.227], [0.593, 1.746, 9.468], [10.342, 3.314, 7.425], [8.582, 2.682, 11.467], [8.433, 6.269, 12.927], [9.23, 7.217, 6.34], [3.453, 4.181, 11.451], [7.785, 1.324, 11.951], [7.213, 8.364, 10.93], [9.162, 4.337, 9.407], [1.815, 1.816, 10.604], [4.172, 0.146, 9.382], [3.286, 7.096, 11.545], [9.388, 7.608, 12.93], [4.032, 0.469, 12.977], [3.037, 8.403, 12.488], [4.022, 9.389, 13.446], [7.96, 9.428, 8.62], [2.124, 3.405, 10.93], [7.532, 0.502, 10.567], [6.523, 4.466, 6.129], [3.907, 4.44, 5.992], [3.986, 0.092, 6.238], [6.932, 9.647, 9.947], [1.427, 7.761, 6.163], [8.323, 10.082, 7.194], [6.854, 6.608, 12.838], [4.871, 7.124, 11.194], [5.176, 6.732, 6.23], [1.083, 5.178, 8.816], [6.45, 5.825, 8.347], [5.37, 0.556, 8.377], [7.519, 1.765, 21.448], [2.161, 4.451, 18.035], [7.536, 4.242, 23.766], [3.874, 8.398, 19.788], [5.762, 9.62, 19.999], [9.268, 5.641, 21.858], [7.537, 8.023, 25.145], [0.542, 6.776, 23.564], [4.037, 4.248, 23.776], [5.787, 5.359, 24.05], [4.035, 8.026, 25.151], [7.671, 8.44, 19.843], [5.787, 0.115, 24.058], [0.537, 4.247, 23.776], [9.286, 1.477, 25.538], [5.8, 2.921, 21.811], [2.286, 1.482, 25.545], [4.036, 2.778, 25.169], [5.787, 1.479, 25.536], [0.552, 7.003, 21.478], [7.534, 7.059, 21.428], [0.532, 8.424, 19.89], [2.287, 9.174, 25.582], [2.286, 3.927, 25.589], [4.175, 3.147, 19.858], [5.672, 9.703, 18.01], [9.283, 3.922, 25.587], [0.539, 9.501, 23.766], [4.029, 1.529, 23.582], [9.305, 8.165, 21.775], [2.285, 6.732, 25.529], [3.933, 0.389, 19.95], [7.535, 1.524, 23.58], [2.306, 2.871, 21.556], [7.429, 5.671, 19.954], [5.773, 5.647, 21.958], [7.662, 0.458, 19.854], [5.767, 4.361, 20.394], [9.317, 4.625, 18.095], [4.025, 6.777, 23.565], [9.32, 9.589, 20.358], [0.538, 8.024, 25.15], [5.789, 9.17, 25.577], [2.287, 0.12, 24.063], [7.537, 9.497, 23.759], [0.552, 5.667, 19.998], [4.138, 5.654, 19.924], [4.035, 9.501, 23.766], [2.26, 9.618, 20.365], [0.536, 2.777, 25.17], [4.05, 1.77, 21.426], [9.288, 6.727, 25.518], [0.533, 1.819, 21.415], [9.287, 5.358, 24.05], [2.286, 5.364, 24.054], [4.009, 7.021, 21.408], [5.817, 0.38, 21.797], [5.79, 3.924, 25.588], [9.265, 0.366, 21.929], [5.762, 8.13, 21.489], [5.785, 6.73, 25.516], [0.538, 1.529, 23.583], [7.536, 2.775, 25.166], [2.319, 5.634, 21.851], [2.278, 8.179, 21.767], [9.285, 9.168, 25.575], [9.247, 2.879, 21.602], [9.286, 4.395, 20.114], [9.288, 0.114, 24.059], [0.535, 0.397, 19.95], [7.535, 6.771, 23.562], [2.37, 4.351, 20.026], [5.792, 4.266, 15.348], [7.564, 1.79, 17.816], [0.094, 2.126, 13.557], [0.737, 6.373, 17.744], [3.68, 9.223, 14.983], [8.913, 5.86, 14.452], [2.397, 5.265, 14.974], [7.513, 9.96, 15.028], [0.503, 3.158, 19.844], [4.081, 0.827, 17.022], [7.822, 6.41, 17.5], [7.408, 3.156, 19.821], [4.588, 7.731, 17.277], [2.27, 0.378, 21.944], [1.256, 1.01, 11.851], [1.338, 9.204, 16.04], [0.52, 2.855, 17.412], [10.379, 9.483, 11.197]]}, "structure_after_r2SCAN": {"cell_angstrom": [10.5, 10.5, 31.0], "elements": "O O Si Si Si Si O Si O O O Si O O O O O O O O Si Si Si Si O O O O O O O Si O O O O O O Si O Si O O O Si Si Si Si O O Si Si Si O O O Si O O O O O O Si Si Si O O O O O O Hf O O O Hf O Hf O O Hf Hf O Hf O O O O Hf O Hf Hf O O O O O O O O O O O O O O O O Hf O O Hf Hf O Hf O O O O Hf Hf Hf O Hf Hf Hf Hf O O O O O O Hf O O O O Hf Hf O O Hf Tl Tl Tl Tl O O Tl Tl O Tl Tl O Tl O O Tl Tl Tl", "tags": "010000111110011101010010010000100010011011011011111011111011000100110000112111222221222122211122112221212111111212222112121212211211222112112121111111111111111111", "positions_angstrom": [[1.488, 1.186, 7.211], [3.354, 1.312, 10.138], [5.208, 3.607, 6.555], [2.001, 6.512, 8.776], [0.108, 1.765, 7.905], [2.524, 10.424, 6.985], [9.554, 8.55, 15.323], [8.304, 4.092, 10.722], [4.353, 4.786, 10.214], [4.2, 3.234, 12.478], [8.744, 5.187, 11.816], [10.142, 4.735, 8.205], [2.964, 9.984, 8.504], [1.15, 7.122, 14.534], [5.229, 9.644, 10.161], [8.74, 0.534, 12.901], [0.076, 7.246, 5.411], [3.012, 5.638, 12.198], [6.92, 10.474, 6.423], [6.373, 1.81, 12.542], [5.449, 0.636, 6.757], [6.545, 5.991, 6.696], [6.156, 7.818, 12.016], [3.738, 6.014, 6.42], [5.057, 3.62, 8.171], [6.758, 4.138, 10.284], [7.717, 6.801, 5.941], [5.443, 2.107, 6.078], [2.614, 6.814, 5.587], [1.752, 9.341, 6.053], [2.381, 7.179, 10.199], [5.653, 4.68, 9.234], [9.348, 0.839, 7.396], [1.266, 7.563, 7.78], [5.591, 8.917, 13.056], [9.539, 5.99, 7.385], [3.376, 6.123, 8.005], [5.017, 2.225, 14.767], [10.094, 7.374, 14.384], [9.103, 8.836, 6.526], [4.888, 1.917, 13.203], [0.599, 1.768, 9.463], [10.342, 3.314, 7.425], [8.608, 2.67, 11.408], [8.539, 6.323, 12.915], [9.23, 7.217, 6.34], [3.455, 4.224, 11.444], [7.782, 1.342, 11.916], [7.234, 8.393, 10.929], [9.159, 4.376, 9.409], [1.831, 1.853, 10.598], [4.172, 0.146, 9.382], [3.326, 7.122, 11.537], [9.572, 7.597, 12.77], [4.077, 0.524, 12.911], [3.089, 8.465, 12.427], [4.047, 9.454, 13.406], [7.96, 9.428, 8.62], [2.133, 3.441, 10.908], [7.471, 0.537, 10.532], [6.523, 4.466, 6.129], [3.907, 4.44, 5.992], [3.986, 0.092, 6.238], [6.922, 9.654, 9.939], [1.427, 7.761, 6.163], [8.323, 10.082, 7.194], [6.97, 6.727, 12.906], [4.931, 7.108, 11.243], [5.176, 6.732, 6.23], [1.083, 5.178, 8.816], [6.45, 5.825, 8.347], [5.37, 0.556, 8.377], [7.626, 1.979, 21.269], [2.248, 4.602, 17.822], [7.638, 4.455, 23.575], [3.974, 8.587, 19.593], [5.859, 9.819, 19.855], [9.362, 5.85, 21.647], [7.638, 8.236, 24.954], [0.643, 6.989, 23.372], [4.138, 4.461, 23.584], [5.889, 5.572, 23.858], [4.136, 8.239, 24.959], [7.772, 8.632, 19.656], [5.888, 0.328, 23.866], [0.638, 4.46, 23.584], [9.388, 1.69, 25.346], [5.902, 3.13, 21.623], [2.387, 1.695, 25.354], [4.138, 2.991, 24.978], [5.888, 1.692, 25.344], [0.654, 7.201, 21.294], [7.634, 7.253, 21.238], [0.628, 8.604, 19.705], [2.388, 9.387, 25.39], [2.388, 4.14, 25.397], [4.285, 3.328, 19.652], [5.781, 9.95, 17.84], [9.384, 4.135, 25.396], [0.641, 9.714, 23.574], [4.13, 1.742, 23.391], [9.404, 8.371, 21.598], [2.387, 6.945, 25.337], [4.039, 0.578, 19.779], [7.637, 1.737, 23.389], [2.407, 3.08, 21.349], [7.523, 5.869, 19.749], [5.873, 5.854, 21.755], [7.759, 0.645, 19.684], [5.869, 4.557, 20.202], [9.449, 4.882, 17.908], [4.126, 6.99, 23.373], [9.425, 9.778, 20.187], [0.64, 8.237, 24.959], [5.89, 9.383, 25.386], [2.388, 0.333, 23.872], [7.638, 9.71, 23.568], [0.673, 5.848, 19.824], [4.228, 5.84, 19.726], [4.136, 9.714, 23.574], [2.354, 9.807, 20.187], [0.638, 2.99, 24.978], [4.15, 1.974, 21.241], [9.389, 6.94, 25.326], [0.629, 2.009, 21.23], [9.388, 5.571, 23.858], [2.388, 5.577, 23.863], [4.106, 7.208, 21.219], [5.923, 0.588, 21.602], [5.891, 4.137, 25.396], [9.371, 0.581, 21.733], [5.858, 8.333, 21.3], [5.886, 6.943, 25.324], [0.64, 1.742, 23.391], [7.638, 2.988, 24.974], [2.429, 5.834, 21.653], [2.38, 8.381, 21.583], [9.387, 9.38, 25.384], [9.344, 3.093, 21.415], [9.378, 4.591, 19.928], [9.39, 0.327, 23.867], [0.637, 0.587, 19.766], [7.636, 6.984, 23.37], [2.472, 4.536, 19.844], [5.874, 4.118, 15.718], [7.544, 1.827, 17.658], [0.072, 2.22, 13.512], [0.815, 6.512, 17.582], [3.688, 9.298, 14.935], [9.087, 5.978, 14.424], [2.79, 5.561, 15.119], [7.578, 9.954, 14.956], [0.589, 3.34, 19.649], [4.051, 0.961, 16.947], [7.963, 6.664, 17.316], [7.513, 3.342, 19.615], [4.736, 7.922, 17.164], [2.368, 0.592, 21.748], [1.282, 1.055, 11.851], [1.364, 9.351, 16.117], [0.588, 2.973, 17.271], [10.375, 9.579, 11.114]]}, "run_times": ["melt and quench of 2 cells with the learned potential PET-MAD, 64 runs (162 atoms): 2,665 to 5,609 s each on 4 vCPUs (AMD EPYC, Intel Xeon).", "r²SCAN relaxation, 119 runs (162 atoms): 107 to 829 s each on 16 vCPUs (AMD EPYC, Intel Xeon).", "HSE06 single point, 4 runs (162 atoms): 426 to 900 s each on 16 vCPUs (AMD EPYC, Intel Xeon)."]}